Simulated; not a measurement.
{"formula": "Hf2Rh", "space_group": "Fd-3m", "property": "optical response and colour of a metal", "method": {"name": "r²SCAN", "program": "dft", "known_error": "In our tests on 21 metals, its reflectance near 633 nm missed the measured one by 4 percentage points in the median, but by 19 to 28 in copper, TiN and AuAl₂, and in an earlier test by 38 in VN."}, "notes": ["The spectrum is that of independent particles, without local fields or spin–orbit coupling. The free electrons' damping isn't calculated, but taken as 0.1 eV. The transitions between bands are smeared by 0.1 eV, and their lifetimes, which would smooth peaks and dips, are left out.", "A reflectance is a flat surface's at normal incidence, and the colour is that of its mirror reflection in daylight. They and ε are means over polarisations. The film is free-standing and has that mean ε, and the sunlight is AM1.5G. The sphere is far smaller than the wavelength, and a value for a range is a mean over photon energy. The dip is the lowest clear local minimum from 390 to 750 nm, and its place is only rough.", "The lowest plasmon is taken as the first energy at which ε₁ rises through zero with an ε₂ under 2, or under 5 if that zero is sharp. The strongest peak of energy loss can lie far higher. Over 8 eV ε₁ often grazes zero, so the plasmon can be many eV wide, and another zero could have counted. Its energy hasn't been tested against measurement."], "structure": {"origin_choice": 2, "cell": {"a": 12.304}, "sites": [["Hf", "16c", 0, 0, 0], ["Hf", "48f", 0.4389, 0.125, 0.125], ["Rh", "32e", 0.2218, 0.2218, 0.2218]], "relaxed_in": "r²SCAN", "starting_structure": "a calculated one from the Materials Project"}, "values": {"unscreened_plasma_energy_of_free_electrons_eV": 2.22, "lowest_plasmon_eV": 15.37, "interband_onset_eV": null, "reflectance_percent": {"450 nm": 52, "550 nm": 47, "633 nm": 51, "650 nm": 52}, "permittivity_at_633_nm": {"ε1": 2.7, "ε2": 19}, "dip_in_reflectance": {"wavelength_nm": 560, "reflectance_percent": 47}, "interband_ε2": {"0.5 eV": 36, "0.75 eV": 44, "1 eV": 47, "1.25 eV": 34, "1.5 eV": 23, "2 eV": 19, "3 eV": 17, "5 eV": 10}, "colour_CIELAB": {"L*": 75, "a*": 3, "b*": -4, "C*": 4}, "sunlight_absorbed_by_an_opaque_piece_percent": 45, "daylight_through_a_10_nm_film_percent": 24, "absorption_of_a_small_sphere_in_water_um2_per_um3": {"400 to 700 nm": 12, "700 to 1350 nm": 4.7}, "mean_interband_ε2_from_800_to_2500_nm": 39}, "ground_state": {"method": "r²SCAN", "program": "dft", "energy_above_hull_meV_per_atom": 0, "magnetic_order": "none"}, "notes_on_the_results": {"notes": ["The mean ε₁ first rises through zero at 0.46 eV, but with an ε₂ of 43 that is too damped to count as a plasmon. The lowest zero that is sharp, or has little loss, is the plasmon at 15.37 eV.", "The mean ε₂ of the transitions between bands is already over 1 at 0.3 eV, the lowest energy that is looked at, so no onset is given. A clear window, in which it stays under 1 just above the plasmon, is looked for only where the plasmon lies under 5 eV.", "The absorption of a small sphere of it in water has no strong, clear peak between 0.5 and 5 eV, but rises to 51 μm² per μm³ by 5 eV. The sphere's plasmon needs ε₁ near −3.5 and a small ε₂."]}, "run_times": {"this_property": ["r²SCAN single point with independent-particle optics (24 atoms, 5×5×5 k-mesh, 531 bands, k·p interpolation between the k-points): 4.7 min on 4 vCPUs (AMD EPYC)."]}}